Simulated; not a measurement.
{"formula": "Ni(PF6)2", "space_group": "P-1", "property": "orbital make-up of the electronic states", "method": {"name": "r²SCAN+U+rVV10 (U = 2.4 eV on Ni), with Löwdin's projections of the states", "program": "our DFT code", "known_error": "In our tests on eleven compounds of Cr to Ni, VASP's U, which acts on other orbitals than our DFT code's, gave the d states 1 to 9 points more of the valence edge, in one made the lowest empty state another band's, and moved the d states' centre up by up to 0.4 eV and the anion's p down by up to 0.6 in the five where those were compared, while another choice of orbitals often changes a share by 10 to 60% of itself."}, "notes": ["Our DFT code projects the states on free atoms' orbitals, made orthogonal by Löwdin's method, and our own script averages over energy, so counts and shares are approximate.", "A shell's centre is the mean energy of the middle 80% of its filled states, over all its element's atoms, and its marks are the means around their 10% and 90% points. Its count includes its share of the bonds, so a formally empty shell has one too.", "What a shell has below the lowest energy that is counted, as in the 2s bands of N, O and F, is left out, so its count can be short.", "Energies are from the valence-band top, and states are counted down to −12 eV. A shell may have gaps between its marks, so its centre is a mean and needn't be a level. Weight in a distant band can pull a mark far out, and the centre too.", "The U lowers the filled states of the shell that it acts on and raises the empty ones, so these figures depend on its size.", "The shares of the highest filled and the lowest empty state are means over any states that are degenerate with them. Those within 0.3 eV can differ, since a flatter band nearby can outweigh that state.", "The rest of the states lies in shells that aren't named, such as most elements' outer s, or in no orbital, as between the atoms. Most metals' empty p shells aren't projected on, so their neighbours' counts and shares take in part of that weight.", "The remaining notes are on the crystal's structure and ground state.", "In our tests on five chlorides and bromides, the gap in r²SCAN with a U was up to 1.5 eV too narrow. We have tested no fluoride, whose gap may be several eV too narrow.", "r²SCAN+U+rVV10 can choose the wrong magnetic order, or give one to a crystal that really has none."], "caution": "The crystal's structure or ground state is in some doubt; see the notes after the results.", "structure": {"cell": {"a": 4.675, "b": 5.018, "c": 8.135, "alpha": 74.59, "beta": 89.91, "gamma": 62.23}, "sites": [["Ni", "1a", 0, 0, 0], ["P", "2i", 0.2583, 0.5056, 0.7413], ["F", "2i", 0.0077, 0.2834, 0.4186], ["F", "2i", 0.0104, 0.7149, 0.8636], ["F", "2i", 0.0817, 0.2761, 0.7972], ["F", "2i", 0.4258, 0.7177, 0.7156], ["F", "2i", 0.4863, 0.7272, 0.0691], ["F", "2i", 0.4998, 0.7264, 0.3511]], "relaxed_in": "r²SCAN+U+rVV10 (U = 2.4 eV on Ni)", "starting_structure": "a guess, made by putting other elements into a known structure and scaling its cell"}, "values": {"filled_shells": {"Ni 3d": {"electrons_per_atom": 8.1, "centre_eV": -1.58, "lower_mark_eV": -4.4, "upper_mark_eV": -0.2}, "P 3p": {"electrons_per_atom": 0.8, "centre_eV": -5.83, "lower_mark_eV": -6.6, "upper_mark_eV": -3.9}, "F 2p": {"electrons_per_atom": 5.5, "centre_eV": -2.69, "lower_mark_eV": -6.2, "upper_mark_eV": -0.5}}, "shares_within_0.3_eV_of_the_valence_band_top_percent": {"F 2p": 65, "Ni 3d": 35}, "shares_within_0.3_eV_of_the_conduction_band_bottom_percent": {"Ni 3d": 90, "F 2p": 7, "P 3p": 1, "the rest": 3}, "shares_of_the_highest_filled_state_percent": {"F 2p": 52, "Ni 3d": 48}, "shares_of_the_lowest_empty_state_percent": {"Ni 3d": 89, "F 2p": 6, "P 3p": 1, "the rest": 4}, "other_spins_edge_below_the_valence_band_top_eV": 0.14, "other_spins_edge_above_the_conduction_band_bottom_eV": 2.11, "top_and_bottom_have_opposite_spins": false}, "ground_state": {"method": "r²SCAN+U+rVV10", "program": "our DFT code", "energy_above_hull_meV_per_atom": 21, "magnetic_order": "ferromagnetic", "kind_of_order_is_decided_in_this_method": false}, "notes_on_the_results": {"notes": ["The remaining notes are on the crystal's structure and ground state.", "The magnetic order is undecided, since the lowest states are too close to rank with confidence.", "The gap depends on the order: in r²SCAN+U+rVV10 and on the same k-points, another state, with opposed spins and no net moment, has a gap that is 0.08 eV wider."]}, "run_times": {"this_property": ["Our DFT code, r²SCAN+U+rVV10 single point with density of states (15 atoms, 144 k-points, 1,274-point k-mesh for the density of states, spin-polarised): 88 s on 16 vCPUs (AMD EPYC)."]}}